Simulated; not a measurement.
{"formula": "NdPt4Ge12", "space_group": "Im-3", "property": "orbital make-up of the electronic states", "method": {"name": "r²SCAN, with Löwdin's projections of the states", "program": "our DFT code", "known_error": "In our tests on 61 crystals, our DFT code and VASP agreed within 0.05 eV on a centre and 1 point on a share nine times in ten, but another choice of orbitals often changes a share by 10 to 60% of itself, and typically moves a centre by 0.1 eV, or by 0.3 for an early metal's d and 0.7 for a metal's p."}, "notes": ["Our DFT code projects the states on free atoms' orbitals, made orthogonal by Löwdin's method, and our own script averages over energy, so counts and shares are approximate.", "A shell's centre is the mean energy of the middle 80% of its filled states, over all its element's atoms, and its marks are the means around their 10% and 90% points. Its count includes its share of the bonds, so a formally empty shell has one too.", "Energies are from the Fermi level, and states are counted down to −12 eV, or −17 for Nd 5d, Ge 4s and Ge 4p. A shell may have gaps between its marks, so its centre is a mean and needn't be a level. Weight in a distant band can pull a mark far out, and the centre too.", "Densities of states are of both spins, and are converged to about 5%, except beside narrow peaks and in dips. Those at the Fermi level are averaged over about 0.1 eV, so beside a steep edge they take in its tail.", "The rest of the states lies in shells that aren't named, such as most elements' outer s, or in no orbital, as between the atoms. Most metals' empty p shells aren't projected on, so their neighbours' counts and shares take in part of that weight.", "The d shell of Nd is wide enough to take in part of the neighbours' states, so its weight in the filled states and at the Fermi level can be too high.", "These states are calculated without spin–orbit coupling, which would split Pt 5d.", "The remaining notes are on the crystal's structure and ground state.", "Nd is calculated as trivalent, with its 4f electrons held in the core, so their moment and levels are left out. Its PAW file is pslibrary's, regenerated with an added f projector that was set by agreement with VASP.", "The ground state's values with spin–orbit coupling are our DFT code's without it, plus the changes that VASP finds in r²SCAN, since our DFT code can't add it with our PAW files that hold 4f electrons in the core."], "structure": {"cell": {"a": 8.647}, "sites": [["Nd", "2a", 0, 0, 0], ["Pt", "8c", 0.25, 0.25, 0.25], ["Ge", "24g", 0, 0.1505, 0.3546]], "relaxed_in": "r²SCAN", "starting_structure": "a calculated one from the Materials Project"}, "values": {"filled_shells": {"Nd 5d": {"electrons_per_atom": 2.1, "centre_eV": -2.7, "lower_mark_eV": -8.2, "upper_mark_eV": -0.4}, "Pt 5d": {"electrons_per_atom": 8.9, "centre_eV": -3.91, "lower_mark_eV": -6.1, "upper_mark_eV": -2.1}, "Ge 4s": {"electrons_per_atom": 1.5, "centre_eV": -8.27, "lower_mark_eV": -11.3, "upper_mark_eV": -2.7}, "Ge 4p": {"electrons_per_atom": 2.6, "centre_eV": -3.28, "lower_mark_eV": -8.3, "upper_mark_eV": -0.5}}, "states_at_the_fermi_level_per_eV_per_atom": 0.53, "mean_states_per_eV_per_atom_in_ranges_from_the_fermi_level": {"−1.5 to 0 eV": 0.54, "−0.3 to 0 eV": 0.48, "0 to 0.3 eV": 0.44, "0 to 1.5 eV": 0.2}, "shares_at_the_fermi_level_percent": {"Ge 4p": 77, "Pt 5d": 7, "Ge 4s": 6, "Nd 5d": 5, "the rest": 5}, "states_at_the_fermi_level_per_eV_per_atom_of_its_element": {"Nd 5d": 0.49, "Pt 5d": 0.16, "Ge 4s": 0.043, "Ge 4p": 0.58}}, "ground_state": {"method": "r²SCAN", "program": "our DFT code", "energy_above_hull_meV_per_atom": 31, "magnetic_order_without_4f_moments": "none"}, "notes_on_the_results": {"notes": ["Within 1.5 eV of the Fermi level the density of states, per eV and atom and averaged over about 0.1 eV, is highest (0.64) at −1.00 eV. It stays above half of that from −2.58 to +0.38 eV, which reaches beyond those 1.5 eV. Within 1.5 eV of the Fermi level it is lowest (0.008) at +1.25 eV."]}, "run_times": {"this_property": ["Our DFT code, r²SCAN single point with density of states (17 atoms, 6×6×6 k-mesh, 11×11×11 k-mesh for the density of states): 29 s on 16 vCPUs (AMD EPYC)."]}}